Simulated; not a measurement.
{"formula": "Rb2TeBr6", "space_group": "Fm-3m", "property": "the band gap in LAK, TASK, mTASK or HLE17, semilocal stand-ins for a hybrid", "method": {"name": "a meta-GGA made for gaps, starting from the crystal as relaxed in r²SCAN+rVV10", "program": "VASP 6.6.1", "settings": {"functional": "HLE17"}, "run_in": "HLE17", "in_general": "Each meta-GGA is self-consistent on the ground state's structure and magnetic order, without spin–orbit coupling. Against measured gaps, our mean signed errors for s–p semiconductors and for insulators over 4.5 eV were: TASK +0.1 and −0.5 eV, mTASK +0.4 and +0.5, LAK −0.2 and −2.4, HLE17 −0.3 and −1.7, and r²SCAN −0.6 and −2.5. All were low for oxides with empty d shells, and TASK averaged −0.7 in oxides and fluorides. VASP gives the levels, and our own scripts find the band edges. Any check in GPAW calls Libxc through a wrapper of our own for LAK and HLE17, and makes some of its PAW files afresh.", "caveats": ["HLE17's authors scaled its exchange and correlation empirically, partly to match semiconductors' measured band gaps, and this crystal may have been among those used."]}, "values": {"band_gap_in_HLE17_in_eV": 2.21, "excess_of_the_least_direct_gap_over_the_band_gap_in_HLE17_in_eV": 0.23}, "structure": {"cell": {"a": 10.701}, "sites": [["Rb", "8c", 0.25, 0.25, 0.25], ["Te", "4a", 0, 0, 0], ["Br", "24e", 0.2528, 0, 0]], "relaxed_in": "r²SCAN+rVV10", "starting_structure": "a calculated one from the Materials Project"}, "notes_on_the_results": {"notes": ["Band gap in HLE17, by VASP, on the structure that r²SCAN+rVV10 gave: 2.21 eV, indirect, from W to L. The least direct gap is 2.44 eV, at L.", "Band gap in r²SCAN+rVV10 itself, by our DFT code in the ground state: 2.01 eV, indirect, from W to L."]}, "run_times": {"this_calculation": ["VASP, HLE17 ground state and band-edge search (9 atoms, 3×3×3 k-mesh): 95 s on 16 vCPUs (Intel Xeon)."]}}